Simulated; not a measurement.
{"formula": "RbNH2SO3", "space_group": "Pbca", "property": "Bader charges", "method": {"name": "r²SCAN, with Bader's analysis of the density", "program": "our DFT code", "known_error": "In our tests on over 100 crystals, our DFT code's and VASP's mean charges of an element differed by 0.01 e in the median, and by about 0.3 e at most, in perchlorates, where our DFT code's match a calculation with all the electrons."}, "notes": ["A Bader charge is not an oxidation state: in a salt it's usually smaller, and in an alloy it also counts how the atoms share the space.", "Our own script averages the atoms' charges, and gives any maximum of the density on a bond between two like atoms of a non-metal or metalloid to those atoms.", "The remaining notes are on the crystal's structure and ground state.", "The gap in r²SCAN is typically 20 to 30% too narrow, by our tests."], "values": {"mean_charges_e": {"Rb": 0.91, "N": -1.39, "H": 0.46, "S": 3.87, "O": -1.43}, "mean_basin_volumes_Å3": {"Rb": 25.8, "N": 16.3, "H": 3.0, "S": 4.0, "O": 17.4}}, "structure": {"cell": {"a": 7.396, "b": 7.793, "c": 14.524}, "sites": [["Rb", "8c", 0.1294, 0.1433, 0.0831], ["N", "8c", -0.0003, 0.5083, 0.826], ["H", "8c", 0.0821, 0.5336, 0.226], ["H", "8c", 0.0835, 0.6034, 0.8024], ["S", "8c", 0.1243, 0.1552, 0.3624], ["O", "8c", 0.0067, 0.7117, 0.6145], ["O", "8c", 0.225, 0.0912, 0.4416], ["O", "8c", 0.2461, 0.207, 0.2869]], "relaxed_in": "r²SCAN", "starting_structure": "a measured one from the Crystallography Open Database"}, "ground_state": {"method": "r²SCAN", "program": "our DFT code", "energy_above_hull_meV_per_atom": 64, "magnetic_order": "none"}, "run_times": {"this_property": ["Our DFT code, r²SCAN single point with Bader charges (64 atoms, 48 k-points): 35 s on 16 vCPUs (AMD EPYC)."]}}